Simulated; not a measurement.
{"title": "Selective deposition: binding and first reactions of Hf(MeCp)₂Me₂ [dimethylbis(methylcyclopentadienyl)hafnium] on amorphous Al₂O₃ with 7.2 OH per nm²", "notation": "A star marks what is bound to the surface. MeCp is methylcyclopentadienyl and Me is methyl.", "series": [{"series": "Selective deposition: Hf(MeCp)₂Me₂ [dimethylbis(methylcyclopentadienyl)hafnium] on each surface", "what_changes": "the surface"}, {"series": "Selective deposition: each precursor on amorphous Al₂O₃ with 7.2 OH per nm²", "what_changes": "the precursor"}], "method": {"slab": "The slab was cut from a glass that the learned potential PET-MAD-S 1.6 quenched from the melt, and that r²SCAN+rVV10 relaxed to zero stress. Its lower part is held, and carries three split water molecules. That potential placed the water, and annealed the slab, and r²SCAN+rVV10 then chose among several forms. The cell holds 2 copies of that patch, and the counts and areas in its description are for one. For this record DFT relaxed all but the 104 held atoms of the slab's 222 (Al₇₂H₂₈O₁₂₂), in a periodic cell of 14.95 by 14.84 Å at 92° (2.22 nm²) that is 35 Å high.", "dft": "Plane-wave PAW DFT, with a cutoff of 540 eV (around which the plane waves fade out), the Γ point alone, Gaussian smearing of 0.01 eV and a dipole correction. Each gas is one molecule in a box, at the same cutoff. Structures were converged on r²SCAN+rVV10's own forces, to 0.03 eV/Å unless a doubt says otherwise, by our optimiser, in which a learned potential only chooses the next point. Each energy is then a single point with a search for lower electronic states, magnetic ones included. The values in HSE06-D3(BJ), optB88-vdW, rev-vdW-DF2 and ωB97M-V are such single points on r²SCAN+rVV10's structures, and not those methods' own minima or saddles.", "search_for_poses": "Poses of the whole molecule were proposed by the learned potential PET-MAD-S 1.6.0 and another learned potential, from 240 starts and by brief heating. DFT relaxed 6 of the lowest. The bound state is the lowest that stayed whole, of those and of the reactions' own starts, and a lower one may exist.", "search_for_reactions": "The sorts of reaction were chosen by rule, from the molecule's groups and the face's sites. Each was searched with the potential PET-MAD (PET-MAD-S 1.6, learned from r²SCAN without spin), with D3(BJ) added, from many docked starts at a few sites of each kind and from the lowest poses, by climbing from half-made bonds and by driving them. A second search with a learned potential proposed further paths. DFT followed the likeliest paths of the likeliest sorts, going by their tops and by how firmly their products are held. A product is its own path's, and a lower one may lie at another site. A saddle has a negative curvature in DFT, and was followed down on both sides. No barrier was searched for between the gas, the bound state and a path's own start. A lower path, or another reaction altogether, may exist.", "warnings": "The optimiser's points go through the program's interface for dynamics, which can warn of a trajectory's energy whenever the search jumps to an unrelated structure. A real change of electronic state at a given structure shows against its single point, and is then listed as a doubt.", "states": "All of these are r²SCAN+rVV10's, unless a key names another method. An atom's number is its place in the cell, and a bonded neighbour is any atom within about 1.3 times the sum of the covalent radii, which at a saddle can be a mere contact. Energies count from the surface before the step, with any arriving gas far away. An imaginary wavenumber is from DFT's curvature along a direction that the optimiser's model gave, so its size is a lower limit. A slab's gap and edges are those of the whole thin slab at its k-points, surface states and underside included, so they aren't the material's own. Where a molecule has no bound empty level, its LUMO is a state of its box. The dipole is the whole cell's, and is positive where its positive end is on top. Lists of vibrations hold the other atoms still, and so can give a smaller imaginary one. Positions are those of the molecule and the atoms that hold it, with the vacuum along +z."}, "known_errors": ["This method's transition states missed our check against measurements: r²SCAN+rVV10 put 18 of 19, mostly of small molecules on silicon and metals, lower against the gas than experiments do, and was off by 0.38 eV on average (76% of their mean size, or 3.7 decades in a rate at 250 °C), and rev-vdW-DF2 by 0.30 eV (59%). A second check judged r²SCAN+rVV10's mean errors by pass marks that we fixed beforehand. Its measurements are mostly of small molecules, and its desorptions mostly of weakly bound ones, near 200 K. The 55 free-energy barriers to desorption from metals were 22% off, mostly too high, which passes, but is no better than guessing one value for all (rev-vdW-DF2 was 30% off, mostly too low, and misses). Without Au and Ag r²SCAN+rVV10's error is 32%, which would miss. The 31 on bare oxides and graphite were 18% off, which passes (rev-vdW-DF2 was 29% off, and misses). The 20 prefactors of desorption were 1.5 decades off, mostly too high, which only just passes, but is no better than guessing one value for all. The 16 free-energy barriers to a first reaction on metals were 26% off, mostly too low, which misses (rev-vdW-DF2 was 26% off, mostly too low, and misses). The 14 free-energy barriers to a layer's decomposition on metals were 51% off, mostly too high, which misses, and is no better than guessing one value for all (rev-vdW-DF2 was 50% off, and misses). The worst was four times too high, in a perfect layer that left its fragments no free site, and 3 more layers gave no value. The 10 chances that a precursor reacts at a collision were 4.2 decades off, too high in 8, which misses, and is no better than guessing one value for all (rev-vdW-DF2 was 4.0 decades off, too high in 8, and misses). About half of those references are our estimates from the dose that saturates a face, whereas the calculation is for its best site. The 12 chances that H₂ or CH₄ reacts at a collision with a metal were 1.6 decades off, too high in 12, which passes (rev-vdW-DF2 was 1.0 decades off, too high in 10, and passes). The 43 full layers' densities were 27% off, which misses. On metals the outcome was right for 42 of 43 molecules that react on heating, and 18 of 27 that leave whole, which misses. Another 5 of its slowest cases hadn't ended. No rate was checked for a precursor of Mo, Ru or Hf, on a native oxide, or for any precursor on a layer.", "In r²SCAN+rVV10, 39 bound states moved by 0.02 eV on average (1% of the binding), and by 0.2 eV at most. The tops of 34 fastest reactions moved by 0.11 eV (11% of the barrier): four were lower by 0.1 to 0.5 eV, and three were higher, the worst by 0.8 and 1.2 eV. Once a slower reaction's top fell by 0.5 eV, which made it the fastest. Both searches share their potentials and their rules for sites, so they can miss the same path.", "Outside the rates, energies are electronic ones, extrapolated to no smearing, with no zero-point, thermal or entropy terms and no spin–orbit coupling. They hold for this slab and coverage, and the slab's size wasn't varied for this case.", "The face is one ideal slab, without steps, defects or impurities other than any that its description names, and it carries one such molecule in each cell.", "These are calculated steps on ideal slabs, and no forecast of whether or where a film grows, even where the methods agree. A rule that we built on such steps called 22 of 50 published cases of selective deposition rightly (44%), where always saying “no selectivity” gets 25.", "The Al₂O₃ slab isn't in its lowest form. The values here count from the slab as it was prepared, unless they say otherwise."], "doubts": ["This is one patch of 1.1 nm² of one glass, whose sites differ from each other and from other patches'.", "Some of these results are doubtful; see the notes after them."], "binding": {"value": {"quantity": "adsorption energy, which is negative where it binds. With its sign turned it's the barrier to desorption, if none lies in the way of adsorption", "eV": {"r²SCAN+rVV10": -1.06, "HSE06-D3(BJ)": -1.23, "optB88-vdW": -1.2, "rev-vdW-DF2": -0.93, "ωB97M-V": -1.13}, "agreement": "The slab's 5 methods with dispersion agree on the sign, and span 0.30 eV, or 28% of r²SCAN+rVV10's value."}, "relaxed_poses_above_the_lowest_in_r²SCAN+rVV10_eV": "0.00, 0.21, 0.34, 0.38, 0.47, 0.55. These are the relaxations' own energies, before any search for a lower magnetic state.", "shortest_distances_Å": {"its C to the face's H": 2.23}, "states": {"the surface alone": {"bonded_neighbours_Å": {"H201": "O199 0.96", "O212": "H213 0.96, Al150 1.71"}, "bader_charges_e": {"H201": 0.61, "O212": -1.44}, "gap_eV": {"r²SCAN+rVV10": 4.59, "HSE06-D3(BJ)": 5.68}, "band_edges_from_the_vacuum_eV": {"r²SCAN+rVV10": {"highest_filled": -6.72, "lowest_empty": -2.13}, "HSE06-D3(BJ)": {"highest_filled": -7.6, "lowest_empty": -1.92}}, "dipole_e_Å": -0.48}, "the free molecule": {"bonded_neighbours_Å": {"Hf223": "12 C at 2.24 to 2.56", "H236": "C229 1.08", "C241": "H248 1.08, C240 1.41, C242 1.41, Hf223 2.51"}, "bader_charges_e": {"Hf223": 2.17, "H236": 0.03, "C241": -0.13}, "homo_lumo_gap_eV": {"r²SCAN+rVV10": 4.4, "HSE06-D3(BJ)": 5.24}}, "the bound molecule": {"bonded_neighbours_Å": {"H201": "O199 0.97", "O212": "H213 0.96, Al150 1.74", "Hf223": "12 C at 2.24 to 2.58", "H236": "C229 1.08", "C241": "H248 1.08, C242 1.41, C240 1.42, Hf223 2.53"}, "bader_charges_e": {"H201": 0.62, "O212": -1.42, "Hf223": 2.18, "H236": 0.11, "C241": -0.17, "sum over the atoms from the gas": 0.01}, "gap_eV": {"r²SCAN+rVV10": 3.59, "HSE06-D3(BJ)": 4.3}, "dipole_e_Å": -0.76}}, "vibrations": {"method": "r²SCAN+rVV10, harmonic, with imaginary wavenumbers written as negative", "moving_atoms": "C14H22HfO3", "zero_point_energy_less_the_reactants_eV": 0.04, "wavenumbers_per_cm": [3884, 3233, 3228, 3211, 3203, 3185, 3181, 3170, 3155, 3110, 3108, 3082, 3074, 3071, 3065, 3063, 3062, 3017, 3015, 2986, 2982, 2453, 1526, 1520, 1497, 1492, 1481, 1474, 1446, 1440, 1439, 1433, 1433, 1428, 1418, 1415, 1403, 1399, 1393, 1384, 1374, 1278, 1265, 1263, 1255, 1166, 1158, 1111, 1099, 1077, 1066, 1064, 1049, 1047, 1045, 996, 991, 976, 962, 958, 956, 941, 902, 875, 872, 869, 868, 859, 827, 824, 755, 704, 666, 648, 646, 641, 638, 638, 633, 619, 609, 606, 523, 504, 489, 474, 440, 430, 406, 365, 363, 338, 329, 309, 295, 287, 274, 264, 255, 251, 232, 225, 216, 195, 179, 175, 160, 157, 152, 142, 137, 130, 68, 57, 44, 39, 38, 26, 18, 16]}, "positions_Å": "Al150 9.80 6.45 15.78; O199 3.09 0.90 16.32; H201 3.67 1.24 17.02; O212 9.12 5.73 17.20; H213 9.65 5.06 17.64; Hf223 5.67 4.01 20.07; C224 5.51 6.42 19.47; C225 4.93 6.34 20.76; C226 3.52 6.66 21.12; C227 5.97 5.96 21.65; C228 7.17 5.82 20.92; C229 6.89 6.10 19.56; H230 4.98 6.66 18.56; H231 3.21 6.13 22.01; H232 2.84 6.40 20.31; H233 3.41 7.73 21.31; H234 5.84 5.78 22.71; H235 8.12 5.53 21.33; H236 7.60 6.05 18.74; C237 5.77 3.74 17.60; C238 6.24 2.49 18.06; C239 7.60 1.91 17.84; C240 5.16 1.86 18.74; C241 4.03 2.70 18.67; C242 4.40 3.87 17.97; H243 6.37 4.47 17.08; H244 7.92 1.32 18.70; H245 8.33 2.69 17.65; H246 7.58 1.25 16.97; H247 5.22 0.91 19.26; H248 3.07 2.50 19.12; H249 3.76 4.73 17.79; C250 4.12 3.39 21.57; H251 4.38 3.72 22.57; H252 4.05 2.29 21.59; H253 3.10 3.76 21.36; C254 7.35 2.83 20.97; H255 7.16 1.75 20.93; H256 8.33 3.00 20.49; H257 7.47 3.11 22.02"}, "reactions": [{"sort": "exchange of its Me with the face's O–H", "equation": "O–H* + Hf(MeCp)₂Me₂ → O–Hf(MeCp)₂Me* + CH₄", "reacting_bonds": {"where_the_path's_search_began": "at an OH bonded to one Al, with that group's own hydrogen, from a start that also touches an OH bonded to two Al", "bonds_to_form": ["H219–C254", "Hf223–O217"], "bonds_to_break": ["O217–H219", "Hf223–C254"], "pairs_that_the_search_drew_together": ["Hf223–O163"]}, "outcome": "One saddle was found on the path.", "values": [{"quantity": "barrier, from the bound molecule to the highest saddle", "eV": {"r²SCAN+rVV10": 0.28, "HSE06-D3(BJ)": 0.4, "optB88-vdW": 0.28, "rev-vdW-DF2": 0.31, "ωB97M-V": 0.43}, "agreement": "The slab's 5 methods with dispersion span 0.15 eV, or 54% of r²SCAN+rVV10's value."}, {"quantity": "energy of the highest saddle, from the reactants apart", "eV": {"r²SCAN+rVV10": -0.78, "HSE06-D3(BJ)": -0.83, "optB88-vdW": -0.92, "rev-vdW-DF2": -0.63, "ωB97M-V": -0.7}, "agreement": "The slab's 5 methods with dispersion agree on the sign, and span 0.29 eV, or 37% of r²SCAN+rVV10's value."}, {"quantity": "reaction energy with all the products on the surface, from the reactants apart", "eV": {"r²SCAN+rVV10": -2.9, "HSE06-D3(BJ)": -2.96, "optB88-vdW": -3.07, "rev-vdW-DF2": -2.69, "ωB97M-V": -2.9}, "agreement": "The slab's 5 methods with dispersion agree on the sign, and span 0.38 eV, or 13% of r²SCAN+rVV10's value."}, {"quantity": "reaction energy with the by-product in the gas, from the reactants apart", "eV": {"r²SCAN+rVV10": -2.64, "HSE06-D3(BJ)": -2.7, "optB88-vdW": -2.78, "rev-vdW-DF2": -2.48, "ωB97M-V": -2.63}, "agreement": "The slab's 5 methods with dispersion agree on the sign, and span 0.30 eV, or 11% of r²SCAN+rVV10's value."}, {"quantity": "desorption energy of the by-product, which includes the surface's relaxation afterwards, with no barrier searched for", "eV": {"r²SCAN+rVV10": 0.25, "HSE06-D3(BJ)": 0.26, "optB88-vdW": 0.29, "rev-vdW-DF2": 0.21, "ωB97M-V": 0.27}, "agreement": "The slab's 5 methods with dispersion agree on the sign, and span 0.08 eV, or 32% of r²SCAN+rVV10's value."}], "states": [{"state": "the path's start", "is": "a minimum", "energy_eV": -0.91, "lengths_Å": {"H219–C254": 1.92, "Hf223–O217": 2.29, "O217–H219": 0.97, "Hf223–C254": 2.41, "Hf223–O163": 4.07}, "bonded_neighbours_Å": {"O163": "H209 0.97, Al145 1.86, Al176 1.89", "O217": "H219 0.97, Al145 1.85, Hf223 2.29", "H219": "O217 0.97", "Hf223": "O217 2.29, 12 C at 2.35 to 2.61", "C254": "H256 1.10, H257 1.10, H255 1.10, Hf223 2.41"}, "bader_charges_e": {"O163": -1.51, "O217": -1.4, "H219": 0.58, "Hf223": 2.22, "C254": -0.42, "sum over the atoms from the gas": 0.02}, "gap_eV": {"r²SCAN+rVV10": 2.82, "HSE06-D3(BJ)": 3.48}, "dipole_e_Å": -0.58}, {"state": "the saddle", "is": "a saddle", "energy_eV": -0.78, "lengths_Å": {"H219–C254": 1.49, "Hf223–O217": 2.15, "O217–H219": 1.14, "Hf223–C254": 2.62, "Hf223–O163": 4.0}, "angles_deg": {"O217–H219–C254": 170, "Hf223–C254–H219": 53, "H219–O217–Hf223": 72, "C254–Hf223–O217": 66}, "imaginary_wavenumber_per_cm": 857, "bonded_neighbours_Å": {"O163": "H209 0.97, Al176 1.87, Al145 1.88", "O217": "H219 1.14, Al145 1.81, Hf223 2.15", "H219": "O217 1.14, Hf223 2.10", "Hf223": "H219 2.10, O217 2.15, 12 C at 2.31 to 2.62", "C254": "H256 1.09, H257 1.10, H255 1.10, Hf223 2.62"}, "bader_charges_e": {"O163": -1.5, "O217": -1.44, "H219": 0.48, "Hf223": 2.25, "C254": -0.42}, "gap_eV": {"r²SCAN+rVV10": 3.03, "HSE06-D3(BJ)": 3.71}, "dipole_e_Å": -0.35}, {"state": "the path's end", "is": "a minimum", "energy_eV": -2.9, "lengths_Å": {"H219–C254": 1.09, "Hf223–O217": 1.93, "O217–H219": 4.26, "Hf223–C254": 4.98, "Hf223–O163": 3.78}, "bonded_neighbours_Å": {"O163": "H209 0.97, Al176 1.86, Al145 1.90", "O217": "Al145 1.79, Hf223 1.93", "H219": "C254 1.09", "Hf223": "O217 1.93, 11 C at 2.26 to 2.63", "C254": "H257 1.09, H256 1.09, H255 1.09, H219 1.09"}, "bader_charges_e": {"O163": -1.49, "O217": -1.44, "H219": -0.01, "Hf223": 2.28, "C254": -0.02}, "gap_eV": {"r²SCAN+rVV10": 3.38, "HSE06-D3(BJ)": 4.04}, "dipole_e_Å": -0.38}, {"state": "the surface after the step", "is": "a minimum", "lengths_Å": {"Hf223–O217": 1.93, "Hf223–O163": 3.79}, "bonded_neighbours_Å": {"O163": "H209 0.97, Al176 1.86, Al145 1.90", "O217": "Al145 1.79, Hf223 1.93", "Hf223": "O217 1.93, 11 C at 2.26 to 2.62"}, "bader_charges_e": {"O163": -1.49, "O217": -1.44, "Hf223": 2.28}, "gap_eV": {"r²SCAN+rVV10": 3.39, "HSE06-D3(BJ)": 4.05}, "band_edges_from_the_vacuum_eV": {"r²SCAN+rVV10": {"highest_filled": -5.45, "lowest_empty": -2.06}, "HSE06-D3(BJ)": {"highest_filled": -5.89, "lowest_empty": -1.84}}, "dipole_e_Å": -0.4}, {"state": "the leaving gas", "is": "a molecule of CH₄", "lengths_Å": {"H219–C254": 1.09}, "bonded_neighbours_Å": {"H219": "C254 1.09", "C254": "H257 1.09, H219 1.09, H256 1.09, H255 1.09"}, "bader_charges_e": {"H219": -0.01, "C254": 0.02}, "homo_lumo_gap_eV": {"r²SCAN+rVV10": 9.74, "HSE06-D3(BJ)": 10.18}}], "vibrations_at_its_top": {"method": "r²SCAN+rVV10, harmonic, with imaginary wavenumbers written as negative", "moving_atoms": "C14H21HfO", "zero_point_energy_less_the_reactants_eV": -0.0, "wavenumbers_per_cm": [3238, 3235, 3231, 3223, 3221, 3210, 3208, 3182, 3117, 3098, 3079, 3078, 3066, 3058, 3056, 3045, 3019, 2990, 2986, 2964, 1810, 1529, 1528, 1517, 1495, 1492, 1489, 1477, 1476, 1458, 1454, 1444, 1443, 1416, 1410, 1400, 1388, 1387, 1384, 1274, 1272, 1266, 1262, 1175, 1145, 1125, 1090, 1087, 1074, 1071, 1060, 1058, 1049, 1043, 997, 990, 952, 949, 921, 918, 905, 879, 873, 870, 829, 827, 811, 806, 801, 724, 650, 648, 642, 633, 626, 625, 621, 609, 593, 484, 459, 424, 370, 343, 339, 337, 331, 322, 314, 293, 285, 272, 267, 261, 247, 220, 210, 201, 179, 160, 144, 141, 112, 78, 68, 57, 37, 35, 31, 22, -844]}, "positions_Å": {"the saddle": "Al145 11.20 -0.42 14.94; O163 12.29 1.08 15.19; Al176 12.56 2.78 14.46; H209 12.58 1.03 16.11; O217 11.08 -0.69 16.72; H219 10.03 -0.96 17.08; Hf223 10.86 -0.02 18.76; C224 10.12 1.85 20.30; C225 10.98 2.51 19.39; C226 12.20 3.29 19.75; C227 10.38 2.43 18.11; C228 9.15 1.75 18.23; C229 8.99 1.37 19.59; H230 10.29 1.75 21.36; H231 11.91 4.29 20.07; H232 12.88 3.40 18.90; H233 12.75 2.83 20.57; H234 10.80 2.83 17.20; H235 8.46 1.55 17.42; H236 8.15 0.85 20.01; C237 10.37 -2.20 19.99; C238 11.60 -2.42 19.32; C239 11.85 -3.43 18.25; C240 12.55 -1.54 19.88; C241 11.91 -0.77 20.88; C242 10.56 -1.20 20.96; H243 9.45 -2.73 19.79; H244 12.05 -4.41 18.69; H245 12.72 -3.17 17.65; H246 10.98 -3.54 17.59; H247 13.58 -1.46 19.58; H248 12.38 -0.01 21.49; H249 9.81 -0.82 21.63; C250 12.99 0.70 18.21; H251 13.51 -0.07 17.64; H252 13.61 0.94 19.09; H253 12.94 1.63 17.64; C254 8.74 -1.20 17.77; H255 8.68 -2.26 17.50; H256 8.28 -1.10 18.76; H257 8.09 -0.64 17.09", "the surface after the step": "Al145 11.20 -0.42 14.97; O163 12.31 1.10 15.19; Al176 12.56 2.79 14.46; H209 12.58 1.05 16.12; O217 11.18 -0.66 16.74; Hf223 11.07 -0.08 18.58; C224 9.84 1.65 20.01; C225 10.50 2.44 19.04; C226 11.46 3.54 19.29; C227 9.96 2.08 17.78; C228 8.95 1.11 17.97; C229 8.88 0.84 19.35; H230 10.02 1.69 21.07; H231 10.91 4.46 19.53; H232 12.07 3.75 18.41; H233 12.12 3.33 20.13; H234 10.29 2.51 16.84; H235 8.36 0.64 17.20; H236 8.21 0.14 19.83; C237 10.27 -2.09 19.84; C238 11.32 -2.60 19.03; C239 11.17 -3.63 17.96; C240 12.51 -2.00 19.47; C241 12.22 -1.17 20.58; C242 10.84 -1.24 20.82; H243 9.22 -2.37 19.76; H244 10.89 -4.59 18.41; H245 12.11 -3.77 17.42; H246 10.37 -3.37 17.25; H247 13.49 -2.15 19.03; H248 12.93 -0.57 21.13; H249 10.29 -0.72 21.60; C250 13.08 0.95 18.52; H251 13.82 0.24 18.14; H252 13.44 1.32 19.48; H253 13.04 1.83 17.86"}}, {"sort": "exchange of its MeCp with the face's O–H", "equation": "O–H* + Hf(MeCp)₂Me₂ → O–Hf(MeCp)Me₂* + MeCpH", "reacting_bonds": {"where_the_path's_search_began": "at an OH bonded to one Al, with that group's own hydrogen", "bonds_to_form": ["H219–C225", "Hf223–O217"], "bonds_to_break": ["O217–H219"], "bonds_free_to_break_or_stay": ["Hf223–C224", "Hf223–C225", "Hf223–C227", "Hf223–C228", "Hf223–C229"]}, "outcome": "Two saddles were found on the path.", "values": [{"quantity": "barrier, from the bound molecule to the highest saddle", "eV": {"r²SCAN+rVV10": 0.86, "HSE06-D3(BJ)": 0.97, "optB88-vdW": 0.79, "rev-vdW-DF2": 0.93, "ωB97M-V": 1.02}, "agreement": "The slab's 5 methods with dispersion span 0.23 eV, or 27% of r²SCAN+rVV10's value."}, {"quantity": "energy of the highest saddle, from the reactants apart", "eV": {"r²SCAN+rVV10": -0.2, "HSE06-D3(BJ)": -0.26, "optB88-vdW": -0.41, "rev-vdW-DF2": -0.01, "ωB97M-V": -0.11}, "agreement": "The slab's 5 methods with dispersion agree on the sign, and span 0.40 eV, or 200% of r²SCAN+rVV10's value."}, {"quantity": "reaction energy with all the products on the surface, from the reactants apart", "eV": {"r²SCAN+rVV10": -0.94, "HSE06-D3(BJ)": -1.12, "optB88-vdW": -1.28, "rev-vdW-DF2": -0.86, "ωB97M-V": -0.96}, "agreement": "The slab's 5 methods with dispersion agree on the sign, and span 0.42 eV, or 45% of r²SCAN+rVV10's value."}, {"quantity": "reaction energy with the by-product in the gas, from the reactants apart", "eV": {"r²SCAN+rVV10": -0.3, "HSE06-D3(BJ)": -0.4, "optB88-vdW": -0.52, "rev-vdW-DF2": -0.29, "ωB97M-V": -0.26}, "agreement": "The slab's 5 methods with dispersion agree on the sign, and span 0.26 eV, or 87% of r²SCAN+rVV10's value."}, {"quantity": "desorption energy of the by-product, which includes the surface's relaxation afterwards, with no barrier searched for", "eV": {"r²SCAN+rVV10": 0.63, "HSE06-D3(BJ)": 0.72, "optB88-vdW": 0.77, "rev-vdW-DF2": 0.57, "ωB97M-V": 0.69}, "agreement": "The slab's 5 methods with dispersion agree on the sign, and span 0.20 eV, or 32% of r²SCAN+rVV10's value."}], "states": [{"state": "saddle 2", "is": "a saddle", "energy_eV": -0.2, "lengths_Å": {"H219–C225": 1.34, "Hf223–O217": 2.01, "O217–H219": 1.35, "Hf223–C224": 4.02, "Hf223–C225": 3.62, "Hf223–C227": 2.93, "Hf223–C228": 2.82, "Hf223–C229": 3.58}, "angles_deg": {"O217–H219–C225": 167, "Hf223–C225–H219": 39, "H219–O217–Hf223": 106, "C224–Hf223–O217": 48, "C225–Hf223–O217": 47, "C227–Hf223–O217": 69, "C228–Hf223–O217": 80, "C229–Hf223–O217": 65}, "imaginary_wavenumber_per_cm": 1072, "bonded_neighbours_Å": {"O217": "Al145 1.84, Hf223 2.01", "H219": "C225 1.34", "Hf223": "O217 2.01, 8 C at 2.26 to 2.82", "C224": "H230 1.08, C229 1.38, C225 1.45", "C225": "H219 1.34, C227 1.44, C224 1.45, C226 1.51", "C227": "H234 1.08, C228 1.39, C225 1.44", "C228": "H235 1.08, C227 1.39, C229 1.43, Hf223 2.82", "C229": "H236 1.08, C224 1.38, C228 1.43"}, "bader_charges_e": {"O217": -1.41, "H219": 0.4, "Hf223": 2.32, "C224": -0.09, "C225": -0.16, "C227": -0.12, "C228": -0.16, "C229": -0.08}, "gap_eV": {"r²SCAN+rVV10": 3.25, "HSE06-D3(BJ)": 3.92}, "dipole_e_Å": -0.65}, {"state": "the path's end", "is": "a minimum", "energy_eV": -0.94, "lengths_Å": {"H219–C225": 1.1, "Hf223–O217": 1.89, "O217–H219": 2.84, "Hf223–C224": 4.56, "Hf223–C225": 4.18, "Hf223–C227": 4.46, "Hf223–C228": 4.91, "Hf223–C229": 4.96}, "bonded_neighbours_Å": {"O217": "Al145 1.80, Hf223 1.89", "H219": "C225 1.10", "Hf223": "O217 1.89, C254 2.22, C250 2.25, C242 2.47, C241 2.48, C240 2.53, C237 2.53, C238 2.59", "C224": "H230 1.08, C229 1.35, C225 1.50", "C225": "H219 1.10, C227 1.50, C224 1.50, C226 1.54", "C227": "H234 1.08, C228 1.35, C225 1.50", "C228": "H235 1.08, C227 1.35, C229 1.46", "C229": "H236 1.08, C224 1.35, C228 1.46"}, "bader_charges_e": {"O217": -1.42, "H219": 0.03, "Hf223": 2.32, "C224": -0.09, "C225": 0.04, "C227": -0.05, "C228": -0.05, "C229": -0.06}, "gap_eV": {"r²SCAN+rVV10": 3.45, "HSE06-D3(BJ)": 4.13}, "dipole_e_Å": -0.38}, {"state": "the surface after the step", "is": "a minimum", "lengths_Å": {"Hf223–O217": 1.88}, "bonded_neighbours_Å": {"O217": "Al145 1.80, Hf223 1.88", "Hf223": "O217 1.88, C254 2.22, C250 2.25, C242 2.48, C241 2.48, C240 2.53, C237 2.54, C238 2.58"}, "bader_charges_e": {"O217": -1.42, "Hf223": 2.32}, "gap_eV": {"r²SCAN+rVV10": 3.99, "HSE06-D3(BJ)": 4.77}, "band_edges_from_the_vacuum_eV": {"r²SCAN+rVV10": {"highest_filled": -6.02, "lowest_empty": -2.03}, "HSE06-D3(BJ)": {"highest_filled": -6.58, "lowest_empty": -1.81}}, "dipole_e_Å": -0.36}]}, {"sort": "scission of its Hf–Me bond", "equation": "Hf(MeCp)₂Me₂ → Hf(MeCp)₂Me* + Me*", "reacting_bonds": {"where_the_path's_search_began": "with the molecule's Hf brought to an OH bonded to one Al, and its C to an Al atom bonded to five O", "bonds_to_form": ["Hf223–O211", "C254–Al126"], "bonds_to_break": ["Hf223–C254"]}, "outcome": "One saddle was found on the path. The product has a lower form, which a learned potential found and DFT relaxed, and the way to it wasn't calculated. The reaction energy is that form's.", "doubts": ["Some of these results are doubtful; see the notes after them."], "values": [{"quantity": "barrier, from the bound molecule to the highest saddle", "eV": {"r²SCAN+rVV10": 1.02, "HSE06-D3(BJ)": 1.11, "optB88-vdW": 1.07, "rev-vdW-DF2": 1.09, "ωB97M-V": 0.98}, "agreement": "The slab's 5 methods with dispersion span 0.13 eV, or 13% of r²SCAN+rVV10's value."}, {"quantity": "energy of the highest saddle, from the reactants apart", "eV": {"r²SCAN+rVV10": -0.04, "HSE06-D3(BJ)": -0.12, "optB88-vdW": -0.13, "rev-vdW-DF2": 0.16, "ωB97M-V": -0.14}, "agreement": "The slab's 5 methods with dispersion disagree on the sign, and span 0.30 eV, about a value near zero."}, {"quantity": "reaction energy with all the products on the surface, from the reactants apart", "eV": {"r²SCAN+rVV10": -0.42, "HSE06-D3(BJ)": -0.55, "optB88-vdW": -0.52, "rev-vdW-DF2": -0.23, "ωB97M-V": -0.55}, "agreement": "The slab's 5 methods with dispersion agree on the sign, and span 0.32 eV, or 76% of r²SCAN+rVV10's value."}], "states": [{"state": "the saddle", "is": "a saddle", "energy_eV": -0.04, "lengths_Å": {"Hf223–O211": 2.27, "C254–Al126": 2.36, "Hf223–C254": 2.64}, "angles_deg": {"C254–Hf223–O211": 66, "Hf223–C254–Al126": 145}, "imaginary_wavenumber_per_cm": 313, "bonded_neighbours_Å": {"Al126": "O131 1.77, O158 1.86, O153 1.90, O104 1.95, O95 2.06, C254 2.36", "O211": "H214 0.96, Al149 1.79, Hf223 2.27", "Hf223": "O211 2.27, 12 C at 2.32 to 2.64", "C254": "H257 1.07, H255 1.08, H256 1.08, Al126 2.36, Hf223 2.64"}, "bader_charges_e": {"Al126": 2.58, "O211": -1.41, "Hf223": 2.21, "C254": -0.62, "sum over the atoms from the gas": -0.01}, "gap_eV": {"r²SCAN+rVV10": 3.0, "HSE06-D3(BJ)": 3.66}, "dipole_e_Å": -0.01}, {"state": "the settled product", "bonded_neighbours_Å": {"Al126": "O131 1.77, O158 1.89, O153 1.90, O104 1.96, C254 2.07", "O211": "H214 0.99, Al149 1.81, Hf223 2.07", "Hf223": "O211 2.07, 11 C at 2.23 to 2.58", "C254": "H257 1.09, H256 1.10, H255 1.10, Al126 2.07"}, "bader_charges_e": {"Al126": 2.57, "O211": -1.43, "Hf223": 2.27, "C254": -0.67}, "gap_eV": {"r²SCAN+rVV10": 3.41, "HSE06-D3(BJ)": 4.41}, "dipole_e_Å": 0.43}], "notes_on_the_results": {"doubts": ["Another proposed path, which might be lower, came to nothing in DFT. The path has a hump, at which no saddle was found."]}}], "rates": {"about": "Rates are by transition-state theory, from each named method's energies on r²SCAN+rVV10's structures, with a value for each temperature. The spread is the range of the methods' logarithms. rev-vdW-DF2 and optB88-vdW are close kin, so their agreement shows little. Gases are ideal, with their translation, rigid rotation, symmetry number and spin. Calculated vibrations are r²SCAN+rVV10's harmonic ones, of the whole molecule and of the surface's light atoms that it engages. A small imaginary one counts as real, and any under 50 cm⁻¹ is raised to that. Estimated vibrations come from a rule of ours, which turns a gas's rigid motions into soft vibrations and is fitted to calculated ones, so their prefactors are only typical ones. On 919 calculated states, most of them outside that fit, it misses the free energy's thermal part by 12% on average (about 13-fold in a rate at 280 °C), and by far more with bulky ligands, so it's shifted to match a like calculated state where there is one. Every site is taken to cover 0.2 nm², to match the calculated one, to ignore its neighbours and to trap each molecule that strikes it while it's empty. Desorption follows from that by detailed balance. “At once” marks a constant over kT/h, about 10¹³ s⁻¹, where this theory fails and no spread is given. A reaction's rate is how fast an unreacted site is converted for good, if that were its only reaction. A product can fall back until its by-product leaves, or until a further step uses it up, which is assumed to take a second. Only the time that a site spends unreacted is counted, so a rate can exceed that step's. The rate includes the wait for a molecule, so it can't exceed the collisions, and methods that all reach that limit may still differ on the barrier. Tunnelling, other conformers and a weakly bound molecule's free gliding are left out, so the spread isn't the whole error. These are single steps on an ideal face, and not rates of growth.", "celsius": [150, 250, 350, 450], "gas_pressure_Pa": 10, "log10_collisions_with_a_site_per_second": [4.1, 4.1, 4.0, 4.0], "the_whole_molecule": {"vibrations": "calculated", "entropy_of_adsorption_J_per_mol_K_at_250_C_and_1_bar": -193, "desorption": {"log10_prefactor_per_second_at_250_C": 18.0, "arrhenius_activation_energy_eV_at_250_C": {"r²SCAN+rVV10": 0.94, "rev-vdW-DF2": 0.81, "optB88-vdW": 1.08, "HSE06-D3(BJ)": 1.11, "ωB97M-V": 1.0}, "log10_rate_constant_per_second": {"r²SCAN+rVV10": [6.7, 8.9, 10.3, 11.4], "rev-vdW-DF2": [8.3, 10.2, 11.4, 12.3], "optB88-vdW": [5.1, 7.6, 9.2, 10.4], "HSE06-D3(BJ)": [4.8, 7.3, 9.0, 10.2], "ωB97M-V": [6.0, 8.3, 9.8, 10.9], "spread": [3.5, 2.9, 2.4, 2.1]}}, "log10_share_of_sites_taken_if_it_did_not_react": {"r²SCAN+rVV10": [-2.6, -4.8, -6.3, -7.4], "rev-vdW-DF2": [-4.2, -6.1, -7.3, -8.3], "optB88-vdW": [-1.0, -3.5, -5.2, -6.4], "HSE06-D3(BJ)": [-0.7, -3.2, -5.0, -6.2], "ωB97M-V": [-1.9, -4.2, -5.8, -6.9], "spread": [3.5, 2.9, 2.3, 2.1]}}, "reactions": [{"equation": "O–H* + Hf(MeCp)₂Me₂ → O–Hf(MeCp)₂Me* + CH₄", "vibrations": "calculated", "over_its_transition_state_from_the_bound_molecule": {"log10_prefactor_per_second_at_250_C": 11.0, "arrhenius_activation_energy_eV_at_250_C": {"r²SCAN+rVV10": 0.2, "rev-vdW-DF2": 0.22, "optB88-vdW": 0.2, "HSE06-D3(BJ)": 0.31, "ωB97M-V": 0.35}, "log10_rate_constant_per_second": {"r²SCAN+rVV10": [8.6, 9.1, 9.4, 9.6], "rev-vdW-DF2": [8.3, 8.9, 9.2, 9.4], "optB88-vdW": [8.7, 9.1, 9.4, 9.6], "HSE06-D3(BJ)": [7.2, 8.0, 8.5, 8.8], "ωB97M-V": [6.9, 7.7, 8.2, 8.6], "spread": [1.8, 1.4, 1.2, 1.0]}}, "log10_reverse_rate_constant_per_second": {"r²SCAN+rVV10": [-13.7, -9.1, -6.0, -3.8], "rev-vdW-DF2": [-13.0, -8.5, -5.5, -3.3], "optB88-vdW": [-14.0, -9.4, -6.2, -4.0], "HSE06-D3(BJ)": [-13.8, -9.2, -6.1, -3.8], "ωB97M-V": [-14.7, -9.9, -6.7, -4.3], "spread": [1.7, 1.4, 1.2, 1.0]}, "desorption_of_its_by_product": {"log10_prefactor_per_second_at_250_C": 13.6, "arrhenius_activation_energy_eV_at_250_C": {"r²SCAN+rVV10": 0.14, "rev-vdW-DF2": 0.1, "optB88-vdW": 0.18, "HSE06-D3(BJ)": 0.15, "ωB97M-V": 0.16}, "log10_rate_constant_per_second": {"r²SCAN+rVV10": [11.9, 12.2, 12.4, 12.6], "rev-vdW-DF2": [12.4, 12.7, 12.8, 12.9], "optB88-vdW": [11.4, 11.9, 12.1, 12.3], "HSE06-D3(BJ)": [11.8, 12.2, 12.4, 12.5], "ωB97M-V": [11.7, 12.0, 12.3, 12.4], "spread": [1.0, 0.8, 0.7, 0.6]}}, "log10_chance_that_a_colliding_molecule_reacts_before_it_leaves": {"r²SCAN+rVV10": [0.0, -0.2, -1.0, -1.8], "rev-vdW-DF2": [-0.3, -1.3, -2.2, -2.8], "optB88-vdW": [0.0, 0.0, -0.2, -0.8], "HSE06-D3(BJ)": [0.0, -0.1, -0.7, -1.4], "ωB97M-V": [-0.1, -0.7, -1.6, -2.3], "spread": [0.3, 1.3, 2.0, 2.0]}, "log10_rate_per_site_per_second_if_it_were_the_only_reaction": {"r²SCAN+rVV10": [4.1, 3.9, 3.0, 2.2], "rev-vdW-DF2": [3.9, 2.8, 1.8, 1.2], "optB88-vdW": [4.1, 4.1, 3.8, 3.2], "HSE06-D3(BJ)": [4.1, 4.0, 3.4, 2.6], "ωB97M-V": [4.1, 3.4, 2.4, 1.7], "spread": [0.2, 1.3, 2.0, 2.0]}}, {"equation": "O–H* + Hf(MeCp)₂Me₂ → O–Hf(MeCp)Me₂* + MeCpH", "vibrations": "calculated and estimated", "over_its_transition_state_from_the_bound_molecule": {"log10_prefactor_per_second_at_250_C": 11.0, "log10_rate_constant_per_second": {"r²SCAN+rVV10": [1.7, 3.5, 4.7, 5.6], "rev-vdW-DF2": [1.0, 2.9, 4.2, 5.1], "optB88-vdW": [2.6, 4.2, 5.3, 6.1], "HSE06-D3(BJ)": [0.4, 2.4, 3.8, 4.8], "ωB97M-V": [-0.2, 2.0, 3.4, 4.5], "spread": [2.8, 2.2, 1.9, 1.6]}}, "log10_rate_per_site_per_second_if_it_were_the_only_reaction": {"r²SCAN+rVV10": [-0.9, -1.3, -1.6, -1.8], "rev-vdW-DF2": [-3.2, -3.2, -3.2, -3.1], "optB88-vdW": [1.5, 0.7, 0.1, -0.3], "HSE06-D3(BJ)": [-0.3, -0.8, -1.2, -1.4], "ωB97M-V": [-2.0, -2.2, -2.4, -2.5], "spread": [4.7, 3.9, 3.3, 2.8]}}, {"equation": "Hf(MeCp)₂Me₂ → Hf(MeCp)₂Me* + Me*", "note": "By r²SCAN+rVV10 at 150 °C its product mostly falls back, so its rate rests on the assumed further step, and would be higher if that is quicker.", "vibrations": "calculated and estimated", "over_its_transition_state_from_the_bound_molecule": {"log10_prefactor_per_second_at_250_C": 11.0, "log10_rate_constant_per_second": {"r²SCAN+rVV10": [-0.8, 1.4, 3.0, 4.1], "rev-vdW-DF2": [-1.6, 0.8, 2.4, 3.6], "optB88-vdW": [-1.4, 1.0, 2.6, 3.8], "HSE06-D3(BJ)": [-1.8, 0.6, 2.3, 3.5], "ωB97M-V": [-0.4, 1.8, 3.3, 4.3], "spread": [1.4, 1.2, 1.0, 0.8]}}, "log10_rate_per_site_per_second_if_it_were_the_only_reaction": {"r²SCAN+rVV10": [-11.5, -12.4, -13.0, -13.4], "rev-vdW-DF2": [-13.7, -14.2, -14.5, -14.7], "optB88-vdW": [-10.4, -11.4, -12.2, -12.7], "HSE06-D3(BJ)": [-10.1, -11.2, -12.0, -12.5], "ωB97M-V": [-10.0, -11.2, -12.0, -12.6], "spread": [3.7, 3.0, 2.5, 2.2]}}]}, "notes_on_the_results": {"doubts": ["One of the face's protons moved to, or well towards, another atom under the bound molecule. The binding includes that, and no barrier to it was searched for."]}, "run_times": ["placing of the adsorbate's starts, by geometry alone: 13 s on 4 vCPUs (Intel Xeon).", "relaxations with a learned potential, and not DFT, 2 runs (257 atoms): 5 to 76 s each on one shared H100.", "anneals by molecular dynamics, and relaxations with a learned potential, and not DFT, 4 runs (243 to 257 atoms): 48 to 80 s each on one shared H100.", "search for poses with the learned potential PET-MAD-S 1.6.0 and D3 (257 atoms): 3,773 s on 16 vCPUs (AMD EPYC).", "r²SCAN+rVV10 relaxation, with the learned potential PET-MAD choosing the steps, 18 runs (222 to 257 atoms): 74 to 868 s each on 16 vCPUs (AMD EPYC, Intel Xeon).", "r²SCAN+rVV10 single point, with a search for lower electronic states, 26 runs (222 to 257 atoms): 116 to 1,311 s each on 16 vCPUs (AMD EPYC, Intel Xeon).", "r²SCAN+rVV10 relaxation of a molecule in the DFT code, with the learned potential PET-MAD choosing the steps (35 atoms): 57 s on 16 vCPUs (AMD EPYC).", "r²SCAN+rVV10 single point of a molecule in the DFT code, with a search for lower electronic states (35 atoms): 74 s on 16 vCPUs (AMD EPYC).", "search for the step's paths with the learned potential PET-MAD and D3(BJ), 3 runs (257 atoms): 7,320 to 11,446 s each on 32 vCPUs (AMD EPYC, Intel Xeon).", "first guesses at the step's saddles with the learned potential PET-MAD and D3(BJ), 3 runs (257 atoms): 1,101 to 1,825 s each on 16 vCPUs (AMD EPYC, Intel Xeon).", "searches for saddles and their ends with a learned potential, and not DFT, 9 runs (257 atoms): 57 to 620 s each on one shared H100.", "turning groups about their bonds, with no energies, 3 runs: 4 to 5 s each on 4 vCPUs (Intel Xeon).", "checks of the proposed structures with the learned potential PET-MAD and D3(BJ), 3 runs (257 atoms): 1,092 to 6,247 s each on 8 vCPUs (Intel Xeon).", "r²SCAN+rVV10 search for saddles and their ends in the DFT code, with the learned potential PET-MAD choosing the steps, 3 runs (257 atoms): 2,404 to 23,011 s each on 32 vCPUs (AMD EPYC, Intel Xeon).", "r²SCAN+rVV10 relaxation of a molecule in the DFT code, with the learned potential PET-MAD choosing the steps, 2 runs (5 to 14 atoms): 19 to 28 s each on 8 vCPUs (AMD EPYC, Intel Xeon).", "r²SCAN+rVV10 single point of a molecule in the DFT code, with a search for lower electronic states, 2 runs (5 to 14 atoms): 23 to 141 s each on 8 vCPUs (Intel Xeon).", "rev-vdW-DF2 single point of a molecule in the DFT code, with a search for lower electronic states (35 atoms): 54 s on 16 vCPUs (AMD EPYC).", "optB88-vdW single point of a molecule in the DFT code, with a search for lower electronic states (35 atoms): 38 s on 16 vCPUs (AMD EPYC).", "HSE06-D3(BJ) single point of a molecule in the DFT code, with a search for lower electronic states (35 atoms): 10 s on one H200.", "ωB97M-V single point of a molecule in the DFT code, with a search for lower electronic states (35 atoms): 29 s on one H200.", "rev-vdW-DF2 single point of a molecule in the DFT code, with a search for lower electronic states, 2 runs (5 to 14 atoms): 43 to 70 s each on 8 vCPUs (Intel Xeon).", "optB88-vdW single point of a molecule in the DFT code, with a search for lower electronic states, 2 runs (5 to 14 atoms): 54 to 71 s each on 8 vCPUs (Intel Xeon).", "HSE06-D3(BJ) single point of a molecule in the DFT code, with a search for lower electronic states, 2 runs (5 to 14 atoms): 44 to 73 s each on 8 vCPUs (Intel Xeon).", "ωB97M-V single point of a molecule in the DFT code, with a search for lower electronic states, 2 runs (5 to 14 atoms): 127 to 162 s each on 8 vCPUs (Intel Xeon).", "rev-vdW-DF2 single point, with a search for lower electronic states, 3 runs (222 to 257 atoms): 118 to 283 s each on 16 vCPUs (AMD EPYC, Intel Xeon).", "optB88-vdW single point, with a search for lower electronic states, 3 runs (222 to 257 atoms): 133 to 169 s each on 16 vCPUs (AMD EPYC).", "HSE06-D3(BJ) single point, with a search for lower electronic states (222 atoms): 18 s on one H200.", "ωB97M-V single point, with a search for lower electronic states (222 atoms): 64 s on one H200.", "rev-vdW-DF2 single points on 4 structures in the DFT code, with a search for lower electronic states (257 atoms): 1,789 s on 16 vCPUs (Intel Xeon).", "optB88-vdW single points on 4 structures in the DFT code, with a search for lower electronic states (257 atoms): 1,330 s on 16 vCPUs (Intel Xeon).", "HSE06-D3(BJ) single points on 4 structures in the DFT code, with a search for lower electronic states (257 atoms): 7,712 s on 16 vCPUs (Intel Xeon).", "a run of the DFT code that needed more memory, 5 runs (243 to 257 atoms): 385 to 1,376 s each on 16 vCPUs (AMD EPYC, Intel Xeon).", "ωB97M-V single points on 4 structures in the DFT code, with a search for lower electronic states (257 atoms): 23,276 s on 32 vCPUs (Intel Xeon).", "r²SCAN+rVV10 search for saddles and their ends in the DFT code, with the learned potential PET-MAD choosing the steps, 2 runs (257 atoms): 3,279 to 7,671 s each on 16 vCPUs (AMD EPYC, Intel Xeon).", "rev-vdW-DF2 single points on 5 structures in the DFT code, with a search for lower electronic states (257 atoms): 616 s on 16 vCPUs (AMD EPYC).", "optB88-vdW single points on 5 structures in the DFT code, with a search for lower electronic states (257 atoms): 882 s on 16 vCPUs (AMD EPYC).", "HSE06-D3(BJ) single points on 5 structures in the DFT code, with a search for lower electronic states (257 atoms): 3,718 s on 16 vCPUs (AMD EPYC).", "ωB97M-V single points on 5 structures in the DFT code, with a search for lower electronic states (257 atoms): 27,241 s on 32 vCPUs (Intel Xeon).", "HSE06-D3(BJ) single point, with a search for lower electronic states, 2 runs (257 atoms): 582 to 718 s each on 16 vCPUs (AMD EPYC).", "ωB97M-V single point, with a search for lower electronic states, 2 runs (257 atoms): 1,696 to 3,211 s each on 32 vCPUs (AMD EPYC, Intel Xeon).", "rev-vdW-DF2 single points on 3 structures in the DFT code, with a search for lower electronic states (257 atoms): 816 s on 16 vCPUs (Intel Xeon).", "optB88-vdW single points on 3 structures in the DFT code, with a search for lower electronic states (257 atoms): 770 s on 16 vCPUs (Intel Xeon).", "HSE06-D3(BJ) single points on 3 structures in the DFT code, with a search for lower electronic states (257 atoms): 2,488 s on 16 vCPUs (Intel Xeon).", "ωB97M-V single points on 3 structures in the DFT code, with a search for lower electronic states (257 atoms): 9,751 s on 32 vCPUs (Intel Xeon).", "r²SCAN+rVV10 force constants by finite differences in the DFT code, 22 runs (35 to 257 atoms): 768 to 3,946 s each on 16 vCPUs (AMD EPYC, Intel Xeon).", "r²SCAN+rVV10 force constants by finite differences in the DFT code (5 atoms): 314 s on 8 vCPUs (Intel Xeon)."]}